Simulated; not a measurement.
{"formula": "CdBeS2", "space_group": "Pmc2_1", "property": "Seebeck coefficient against doping and temperature", "of": {"carriers": "holes"}, "method": {"name": "Boltzmann equation at a constant relaxation time, on r²SCAN's bands with spin–orbit coupling", "program": "The DFT code and BoltzTraP2 26.3.1", "known_error": "In our only tests with gaps over 1 eV in r²SCAN, on three oxides and TiCoSb, whose gaps reach 2.2 eV, it fell short of all 14 measured coefficients, typically by a third."}, "notes": ["BoltzTraP2 interpolated the bands from 132 k-points that symmetry leaves distinct, and misses further points near the edges by about 1 meV.", "Each mass is that of one parabolic band with as many holes and the same conductivity or Seebeck coefficient.", "The values without an axis are for grains of all orientations side by side.", "While one sign of carrier conducts, the coefficient depends on how the relaxation time changes with energy, and not on its length. The second set of values has scattering in proportion to the density of states, which in doped crystals missed measurements by more, nearly always falling short, and sometimes had the wrong sign.", "Doping only moves the Fermi level in the static crystal's bands, which is crude at 10²¹ per cm³. Phonon drag and polarons are left out, and whether the crystal can be so doped or so heated isn't calculated.", "The remaining notes are on the crystal's structure and ground state.", "The gap in r²SCAN is typically 20 to 30% too narrow, by our tests."], "caution": "Some of these results are doubtful; see the notes after them.", "values": {"net_doping_per_cm3": [1e+18, 1e+19, 1e+20, 1e+21], "seebeck_coefficient_microvolt_per_K": {"300 K": [504, 308, 133, 43], "600 K": [602, 405, 217, 90], "900 K": [670, 472, 280, 130]}, "seebeck_coefficient_with_scattering_by_density_of_states_microvolt_per_K": {"300 K": [446, 252, 88, -1], "600 K": [538, 341, 155, 18], "900 K": [594, 396, 204, 47]}, "seebeck_coefficient_by_axis_microvolt_per_K": {"a": {"300 K": [500, 305, 130, 44], "600 K": [598, 401, 213, 92], "900 K": [668, 470, 279, 131]}, "b": {"300 K": [516, 320, 144, 41], "600 K": [616, 418, 228, 85], "900 K": [679, 481, 288, 129]}, "c": {"300 K": [513, 317, 142, 40], "600 K": [611, 414, 224, 81], "900 K": [673, 476, 282, 123]}}, "conductivity_over_relaxation_time_1e18_per_ohm_m_s": {"300 K": [0.037, 0.36, 3.4, 23], "600 K": [0.031, 0.31, 3.0, 23], "900 K": [0.027, 0.27, 2.6, 21]}, "conductivity_over_relaxation_time_by_axis_1e18_per_ohm_m_s": {"a": {"300 K": [0.085, 0.84, 7.6, 50], "600 K": [0.071, 0.7, 6.6, 49], "900 K": [0.06, 0.6, 5.8, 46]}, "b": {"300 K": [0.013, 0.13, 1.2, 11], "600 K": [0.012, 0.12, 1.2, 9.9], "900 K": [0.011, 0.11, 1.1, 9.1]}, "c": {"300 K": [0.012, 0.12, 1.2, 9.6], "600 K": [0.011, 0.11, 1.1, 8.7], "900 K": [0.01, 0.099, 0.97, 7.9]}}, "fermi_level_below_the_valence_band_top_eV": {"300 K": [-0.09, -0.03, 0.06, 0.26], "600 K": [-0.24, -0.11, 0.02, 0.24], "900 K": [-0.41, -0.23, -0.04, 0.21]}, "conductivity_mass_in_electron_masses": {"300 K": [0.77, 0.78, 0.84, 1.2], "600 K": [0.9, 0.9, 0.95, 1.2], "900 K": [1.0, 1.0, 1.1, 1.3]}, "seebeck_mass_in_electron_masses": {"300 K": [1.1, 1.1, 1.1, 1.4], "600 K": [1.2, 1.2, 1.2, 1.6], "900 K": [1.3, 1.3, 1.3, 1.7]}, "highest_power_factor_over_relaxation_time_1e10_W_per_m_K2_s": {"300 K": 5.9, "600 K": 18, "900 K": 36}, "doping_at_that_power_factor_per_cm3": {"300 K": 9e+19, "600 K": 1e+21, "900 K": 1e+21}, "seebeck_coefficient_at_that_power_factor_microvolt_per_K": {"300 K": 140, "600 K": 90, "900 K": 130}, "with_a_coefficient_of_at_least_100_microvolt_per_K": {"highest_power_factor_over_relaxation_time_1e10_W_per_m_K2_s": {"600 K": 17}, "doping_at_that_power_factor_per_cm3": {"600 K": 7e+20}, "seebeck_coefficient_at_that_power_factor_microvolt_per_K": {"600 K": 101}}, "gap_of_these_bands_eV": 2.7}, "structure": {"cell": {"a": 3.695, "b": 6.698, "c": 6.224}, "sites": [["Cd", "2a", 0, 0.1755, 0], ["Be", "2b", 0.5, 0.3453, 0.4942], ["S", "2a", 0, 0.193, 0.4058], ["S", "2b", 0.5, 0.3787, 0.8335]], "relaxed_in": "r²SCAN", "starting_structure": "a calculated one from the Alexandria database"}, "ground_state": {"method": "r²SCAN", "program": "dft", "energy_above_hull_meV_per_atom": 63, "magnetic_order": "none"}, "notes_on_the_results": {"notes": ["The bands have a gap of 2.70 eV, against a gap of 2.70 eV without spin–orbit coupling.", "Within 0.3 eV of their top, the valence bands have maxima at Γ (one valley), at the zone-boundary point k = (0, 0.5, 0) (one valley, in one spin–orbit branch, 0.29 eV lower), at the zone-boundary point k = (0, 0, 0.5) (one valley, in one spin–orbit branch, 0.29 eV lower) and at Γ (one valley, 0.30 eV lower). Here k is in the reciprocal axes of the conventional cell. Valleys with a barrier of under 15 meV between them count as one. Where the coupling parts the spins, a valley that is named for a point may lie beside it.", "The highest power factor is sought among the dopings of 10¹⁷ to 10²¹ per cm³ that give the coefficient the carriers' own sign, and leave the Fermi level within 0.5 eV of the gap. At 600 and 900 K it is still rising at one of those limits. At 600 K its coefficient is under 100 μV/K in size, so the carriers' own conduction of heat would leave a poor thermoelectric."]}, "run_times": {"this_property": ["r²SCAN+SOC single point with band energies, 3 runs (8 atoms, 60 k-points): from 8 s (bands at 54 k-points) to 16 s (bands at 33 k-points) on 16 vCPUs, summing to 38 s.", "BoltzTraP2, band interpolation and Boltzmann transport (8 atoms, 14 bands, 132 irreducible k-points): 7 s on 4 vCPUs (AMD EPYC).", "BoltzTraP2, band interpolation and search for valleys (8 atoms, 14 bands, 132 irreducible k-points): 4 s on 4 vCPUs (AMD EPYC).", "Together these used 11 vCPU-minutes."]}}